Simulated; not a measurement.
{"subject": "A step of wet etching: the Ge–Ge bond of GeH₃–GeH₃, attacked in water by peracetic acid with HF, as an oxidant, with 3 further water molecules", "context": "The cluster is a free molecule that stands for one site of germanium, with no lattice to hold it. The etchant is met in mixtures of HF, H₂O₂ and acetic acid. Clusters and etchants are crossed systematically, so this needn't be a workable etch, and one step's rate isn't a film's etch rate.", "cluster_smiles": "[GeH3:1][GeH3:2]", "etchant_smiles": "[OH:3][O:4]C(C)=O.F", "numbered_atoms": "1 is the centre, 2 leaves it, and 3 or an atom like it attacks, and parts from 4. Protons on N, O, S and halogens are free to move, so the names are of the starting forms.", "total_charge": 0, "method": {"search": "A learned potential (OrbMol-v2), with a correction for the solvent that we fitted to DFT, searched at random for the complexes, intermediates and saddles, with protons passing directly or by way of the other molecules. It kept only paths on which the named etchant breaks the named bond, though a water may bind the centre too, and which leave the cluster's other bonds whole. So an attack by another of the molecules, on another bond or on a capping group may be faster. Most of that search ran on a quicker network that we taught to copy the potential, which then refined the lowest. A further search sought only a 1,2-shift, in which the oxidant's O binds one end of the bond, and the other end moves on to it as the oxidant splits. All structures are closed shells, so no path by way of radicals, or of the solid's own electrons and holes, was searched.", "structures_and_vibrations": "B3LYP-D4 in PySCF, in a C-PCM continuum of water with SMD's radii (but at least 2 Å for metals), then converged the lowest candidates, followed each saddle downhill to both its ends by relaxations in short steps, and gave the vibrations, by differences of its forces. Its basis is def2-SVP on H to F, and def2-TZVP on heavier atoms without the main groups' f functions, with diffuse functions on N, chalcogens and halogens. Every structure, vibration and energy here is from DFT or beyond. ", "energies": "Final energies are single points by PySCF, in the def2-TZVPD basis with density fitting, in SMD's continuum of water at 25 °C, with SMD18's radii for Br and I and at least 2 Å for each metal. Elements past Kr have def2's scalar-relativistic core potentials, and there is no other relativity, no spin–orbit coupling and no counterpoise correction. The second continuum is C-PCM, with 1.2 times the van der Waals radii (1.32 Å for H, and at least 2.4 Å for metals) and no surface tensions. The values in a vacuum are on the same structures. There most ions with two or more negative charges don't bind their last electrons, which only the basis holds in. CCSD(T) is a composite estimate of its basis limit in a vacuum, with ωB97M-V's solvation energy added: Hartree–Fock in quadruple zeta, MP2's correlation extrapolated from triple and quadruple zeta (both by PySCF), and Psi4's DLPNO-CCSD(T) less its local MP2 in triple zeta, with its normal cut-offs, but for a tight one on pairs and looser ones on triples. The bases are jun-cc-pV(n+d)Z for H, B to F and Al to Cl, cc-pwCVnZ for the d block, and aug-cc-pwCVnZ less its highest diffuse shell for the heavier p block, with core potentials from Cu on. The d block's outer cores and the heavier p block's d shells are correlated, and other cores are frozen. On 14 small reactions of ours, the local approximation was 0.014 eV (0.6% of their mean size) from canonical CCSD(T) on average, and at most 0.04 eV (3%), and bound every complex a little too weakly.", "charges_and_bond_orders": "Charges, Wiberg's bond orders (both in intrinsic atomic orbitals) and frontier levels are ωB97M-V's in SMD. Atoms are numbered by their lines in that point's own structure, and angles are in degrees.", "free_energies": "A free energy adds to each method's energy the zero-point and thermal terms of a rigid rotor and harmonic oscillator, with Grimme's free-rotor entropy for soft modes, at 1 mol/L. Each state is the lowest arrangement that was found for it, with no symmetry number or entropy of conformers, so values are for one bond. Changes of conformer and of hydrogen bonds, the moves of protons away from an intermediate's centre or within the reactants' and products' complexes, and a metal's uptake of water are all taken to be fast.", "barriers_and_rates": "The barrier is the largest rise in free energy along the path, from the separate reactants, their complex, or any intermediate that is reached before that rise's top. B3LYP-D4, with estimated thermal terms, judges which minima off the path are so reached. But where such a minimum seemed deep enough to raise the barrier, and its way in lay within about 30 kJ/mol of that top, ωB97M-V at 25 °C settles it for all methods. Every method's barrier is along the path that is lowest by ωB97M-V, which needn't be its own lowest. Rates are Eyring's, with no tunnelling or recrossing. The continuum is that of pure water at 25 °C at every temperature, which is a rough stand-in for a hot or concentrated bath, and its own entropy is counted in the energy. Bringing molecules together costs a gas's entropy here, so a barrier from the separate reactants probably grows too fast with temperature, by roughly 15 kJ/mol in 100 K, and these rates give no reliable activation energy."}, "known_errors": "These calculations missed their check against measurements, in every method. On 31 measured rates of molecules in water, ωB97M-V's barriers are 13 kJ/mol (17%) off on average, which is over a hundredfold in rate. It orders 49 of 53 clearly different pairs of molecules' rates rightly, but its differences are about as far off as the measured ones are large. Against 19 etch rates of Si, Ge and their compounds, each taken as one site's barrier, it's 27 kJ/mol (30%) off, and orders only 16 of 21 clear pairs rightly, so it doesn't predict selectivities. Its 22 activation energies are 30 kJ/mol (51%) too low on average. No molecule tested an oxidation, fluoride's attack on Si, or any bond of Si or Ge but Si–O, and nothing tested HfO₂, ZrO₂, a low-k film or any III–V compound but AlN. For bonds of Ge, ωB97M-V rightly makes SiGe slower than Si in TMAH, but with a barrier 40 kJ/mol (46%) too high. That of Ge in H₂O₂ is 57 (83%) too high, which wrongly makes it slower than Si there, though it really etches far faster. In our oxidations by peroxides, ωB97M-V is on average 14 kJ/mol (about 12% of the barrier) above CCSD(T) at 100 highest saddles whose O–O is over 1.7 Å, by up to 49, but on average level with it at 292 shorter ones. So a barrier with a long O–O is probably too high, and its choice between two mechanisms with unlike O–O lengths is unreliable. The products' complex is the lowest oxidised form that was found, which may lie further steps beyond the last saddle. In our own tests, three new searches in place of the one, with an earlier and less thorough way of following them up, moved 102 barriers by 4 kJ/mol (6%) on average, 13 of them by over 10, and by at most 26. Converging and vibrating the structures again in a triple-zeta basis on every atom moved 21 smaller cases' barriers by 1.2 kJ/mol (1.4%) on average, and by at most 4. The forces leave out the grid's response. Adding it, on a finer grid, moved 34 structures' free energies by 0.3 kJ/mol on average (0.4% of a typical barrier), and by at most 3.", "separate_reactants": {"about": "The zero of every level is the cluster alone at 1 mol/L, and the etchant together with its waters at 1 mol/L, each in the continuum. That leaves out the coming together of C₂H₄O₃ and HF from a dilute bath, whose free energy is +7 kJ/mol by ωB97M-V at 1 mol/L, from three waters round each.", "cluster": {"centre": "Ge1", "centre's_charge": 0.27, "centre's_neighbours": [{"atoms": "Ge1–Ge2", "group": "GeH₃, which leaves", "length_ang": 2.433, "bond_order": 1.0, "charge": 0.27}, {"atoms": "Ge1–H3", "group": "H", "length_ang": 1.543, "bond_order": 0.97, "charge": -0.09, "angle_from_the_leaving_atom": 111}, {"atoms": "Ge1–H4", "group": "H", "length_ang": 1.543, "bond_order": 0.97, "charge": -0.09, "angle_from_the_leaving_atom": 111}, {"atoms": "Ge1–H5", "group": "H", "length_ang": 1.543, "bond_order": 0.97, "charge": -0.09, "angle_from_the_leaving_atom": 111}], "highest_filled_eV": -9.832, "lowest_empty_eV": 1.434}, "etchant_with_its_waters": {"molecules": "C₂H₄O₃ + HF + 3 H₂O", "highest_filled_eV": -11.069}}, "mechanism": "oxidation in one step", "lowest_path_found": [{"point": "the reactants' complex", "molecules": "C₂H₄O₃ + Ge₂H₆ + HF + 3 H₂O", "free_energy_at_25_C_kJ_per_mol": {"ωB97M-V": 27.0, "PBE0-D3(BJ)": 25.3, "r²SCAN-D4": 27.8, "LC-ωPBE-D3(BJ)": 24.6, "ωB97M-V in C-PCM": 35.1}, "energy_without_thermal_terms_by_ωB97M-V_kJ_per_mol": -21.9, "centre": "Ge1", "centre's_charge": 0.26, "centre's_neighbours": [{"atoms": "Ge1–Ge2", "group": "GeH₃, which leaves", "length_ang": 2.432, "bond_order": 1.0, "charge": 0.26}, {"atoms": "Ge1–H12", "group": "H", "length_ang": 1.538, "bond_order": 0.97, "charge": -0.09, "angle_from_the_leaving_atom": 112}, {"atoms": "Ge1–H13", "group": "H", "length_ang": 1.545, "bond_order": 0.97, "charge": -0.09, "angle_from_the_leaving_atom": 110}, {"atoms": "Ge1–H14", "group": "H", "length_ang": 1.543, "bond_order": 0.97, "charge": -0.08, "angle_from_the_leaving_atom": 110}]}, {"point": "saddle 1", "what": "Between the two ends of its descents, Ge1–O3 forms, Ge2–O3 forms, Ge1–Ge2 breaks, O3–O4 breaks and H18 moves from O3 to F8.", "unstable_mode_per_cm": "536i", "that_mode_mostly_changes": ["O3–O4", "Ge2–O3", "Ge1–O3"], "free_energy_at_25_C_kJ_per_mol": {"ωB97M-V": 160.0, "PBE0-D3(BJ)": 134.7, "r²SCAN-D4": 95.7, "LC-ωPBE-D3(BJ)": 183.1, "ωB97M-V in C-PCM": 171.4}, "energy_without_thermal_terms_by_ωB97M-V_kJ_per_mol": 114.1, "centre": "Ge1", "centre's_charge": 0.39, "centre's_neighbours": [{"atoms": "Ge1–Ge2", "group": "GeH₃(O), which leaves", "length_ang": 2.598, "bond_order": 0.7, "charge": 0.36}, {"atoms": "Ge1–O3", "group": "OH(Ge)(O)", "length_ang": 2.372, "bond_order": 0.24, "charge": -0.41, "hydrogen_bonds_accepted": 0, "angle_from_the_leaving_atom": 58}, {"atoms": "Ge1–H12", "group": "H", "length_ang": 1.534, "bond_order": 0.97, "charge": -0.08, "angle_from_the_leaving_atom": 121}, {"atoms": "Ge1–H13", "group": "H", "length_ang": 1.535, "bond_order": 0.96, "charge": -0.08, "angle_from_the_leaving_atom": 111}, {"atoms": "Ge1–H14", "group": "H", "length_ang": 1.555, "bond_order": 0.91, "charge": -0.1, "angle_from_the_leaving_atom": 94}], "other_changing_bonds": [{"atoms": "Ge2–O3", "length_ang": 2.43, "bond_order": 0.23}, {"atoms": "O3–O4", "length_ang": 1.756, "bond_order": 0.62}, {"atoms": "O3–H18", "length_ang": 1.021, "bond_order": 0.67}]}, {"point": "the products' complex", "molecules": "C₂H₄O₂ + Ge₂H₆O + HF + 3 H₂O", "free_energy_at_25_C_kJ_per_mol": {"ωB97M-V": -341.3, "PBE0-D3(BJ)": -331.9, "r²SCAN-D4": -332.7, "LC-ωPBE-D3(BJ)": -345.2, "ωB97M-V in C-PCM": -330.7}, "energy_without_thermal_terms_by_ωB97M-V_kJ_per_mol": -392.6, "centre": "Ge1", "centre's_charge": 0.81, "centre's_neighbours": [{"atoms": "Ge1–Ge2", "group": "GeH₃(O), which leaves", "length_ang": 3.265, "bond_order": 0, "charge": 0.81}, {"atoms": "Ge1–O3", "group": "O(Ge)", "length_ang": 1.832, "bond_order": 0.7, "charge": -0.89, "hydrogen_bonds_accepted": 2}, {"atoms": "Ge1–H12", "group": "H", "length_ang": 1.536, "bond_order": 0.94, "charge": -0.1}, {"atoms": "Ge1–H13", "group": "H", "length_ang": 1.533, "bond_order": 0.95, "charge": -0.09}, {"atoms": "Ge1–H14", "group": "H", "length_ang": 1.536, "bond_order": 0.94, "charge": -0.1}], "imaginary_modes_counted_as_real_per_cm": ["43i"]}], "barrier": {"at_25_C_kJ_per_mol": {"ωB97M-V": 160.0, "PBE0-D3(BJ)": 134.7, "r²SCAN-D4": 95.7, "LC-ωPBE-D3(BJ)": 183.1, "ωB97M-V in C-PCM": 171.4}, "range_over_the_methods_kJ_per_mol": 87.4, "that_range_as_percent_of_ωB97M-V's_barrier": 55, "by_ωB97M-V_it_runs": "from the separate reactants to saddle 1", "its_parts_by_ωB97M-V_kJ_per_mol": {"energy_in_a_vacuum": 137.7, "the_continuum": -23.6, "zero_point_energy": -2.7, "thermal_enthalpy": 2.0, "minus_T_times_entropy": 46.7}, "the_same_rise_by_the_structures'_B3LYP-D4_kJ_per_mol": 123.9}, "rates": [{"celsius": 25, "barrier_by_ωB97M-V_kJ_per_mol": 160.0, "log10_of_the_rate_per_second_with_1_mol_per_L_of_etchant_with_its_parts_together": {"ωB97M-V": -15.2, "PBE0-D3(BJ)": -10.8, "r²SCAN-D4": -4.0, "LC-ωPBE-D3(BJ)": -19.3, "ωB97M-V in C-PCM": -17.2}}, {"celsius": 80, "barrier_by_ωB97M-V_kJ_per_mol": 169.0, "log10_of_the_rate_per_second_with_1_mol_per_L_of_etchant_with_its_parts_together": {"ωB97M-V": -12.1, "PBE0-D3(BJ)": -8.4, "r²SCAN-D4": -2.6, "LC-ωPBE-D3(BJ)": -15.5, "ωB97M-V in C-PCM": -13.8}}], "net_reaction": {"about": "That bond's reaction with the neutral reagent, between separate molecules in the continuum with no explicit water, each at 1 mol/L but for water, which is pure. The path's own products may differ from these, as by taking up water. Against eight measured equilibria, ωB97M-V's net reactions are 28 kJ/mol (109%) too favourable for the four in which HF replaces a borate's OH, and 6 (47%) off on average for the rest.", "smiles": "CC(=O)OO + [GeH3][GeH3] >> CC(=O)O + [GeH3][O][GeH3]", "free_energy_at_25_C_kJ_per_mol": {"ωB97M-V": -350.0, "PBE0-D3(BJ)": -331.4, "r²SCAN-D4": -333.1, "LC-ωPBE-D3(BJ)": -349.0, "CCSD(T)": -353.9, "ωB97M-V in C-PCM": -342.4}, "energy_without_thermal_terms_by_ωB97M-V_kJ_per_mol": -354.0}, "starts_in_the_search": 11421, "doubts": ["Some of these results are doubtful; see the notes after them."], "series": ["Ge–GeH₃, with H or GeH₃ on the centre, in which what changes is the number of GeH₃ groups on the centre", "Ge–GeH₃, with H or OH on the centre, in which what changes is the number of OH groups on the centre", "Ge–GeH₃, with H or F on the centre, in which what changes is the number of F groups on the centre", "MH₃–M′H₃, in which what changes is the elements M and M′", "GeH₃–GeH₃ with each etchant"], "structures_ang": {"the separate cluster": ["Ge -0.333 -0.964 0.664", "Ge 0.333 0.964 -0.664", "H 0.904 -1.778 1.098", "H -1.261 -1.890 -0.148", "H -1.086 -0.516 1.933", "H -0.903 1.782 -1.091", "H 1.267 1.886 0.146", "H 1.079 0.516 -1.937"], "the reactants' complex": ["Ge 2.965 -0.273 1.026", "Ge 2.735 1.704 -0.373", "O -1.170 -1.431 0.567", "O -0.475 -1.897 -0.588", "C -0.077 -0.911 -1.426", "C 0.774 -1.471 -2.522", "O -0.367 0.258 -1.280", "F -3.838 1.542 0.578", "O -3.606 -1.035 -0.243", "O -0.444 0.395 2.634", "O -1.482 1.895 0.637", "H 1.938 -1.359 0.667", "H 2.765 0.104 2.511", "H 4.378 -0.874 0.874", "H 2.684 1.325 -1.866", "H 3.949 2.634 -0.157", "H 1.461 2.493 -0.017", "H -2.130 -1.312 0.246", "H 0.510 -0.977 -3.467", "H 0.671 -2.560 -2.609", "H 1.821 -1.225 -2.282", "H -3.820 -0.122 0.055", "H -1.110 1.323 -0.075", "H -4.256 -1.610 0.192", "H 0.496 0.535 2.827", "H -0.463 -0.354 2.005", "H -2.799 1.714 0.621", "H -1.109 1.490 1.464"], "saddle 1": ["Ge 2.890 1.994 -0.427", "Ge 2.325 -0.239 -1.629", "O 0.852 0.848 -0.031", "O -0.715 0.974 0.751", "C -1.711 0.979 -0.095", "C -1.449 1.099 -1.565", "O -2.852 0.882 0.383", "F 1.397 -0.637 1.969", "O -1.040 -2.425 -0.582", "O -0.543 -1.979 1.988", "O -2.608 -0.537 2.769", "H 3.056 2.038 1.097", "H 2.037 3.151 -0.966", "H 4.308 2.088 -1.057", "H 3.754 -0.460 -2.190", "H 1.922 -1.516 -0.880", "H 1.364 0.073 -2.784", "H 1.148 0.267 0.754", "H -0.954 0.182 -1.917", "H -0.767 1.936 -1.768", "H -2.398 1.234 -2.099", "H -1.327 -1.440 2.324", "H -1.826 -1.925 -0.856", "H -0.312 -2.031 -1.090", "H 0.392 -1.328 2.002", "H -0.742 -2.174 1.023", "H -2.793 0.019 1.975", "H -3.407 -1.072 2.901"], "the products' complex": ["Ge -3.084 1.130 1.247", "Ge -1.724 -1.837 1.183", "O -1.782 -0.057 0.747", "O 2.198 -1.108 0.547", "C 2.257 -1.429 -0.725", "C 3.148 -2.602 -1.016", "O 1.633 -0.828 -1.604", "F -0.619 2.662 -2.128", "O -0.807 0.335 -1.709", "O 0.764 0.880 1.275", "O 1.188 3.175 -0.172", "H -2.959 1.325 2.766", "H -2.743 2.396 0.452", "H -4.433 0.511 0.850", "H -3.173 -2.346 1.176", "H -1.076 -1.929 2.572", "H -0.859 -2.462 0.082", "H 0.103 -0.049 -1.625", "H 2.729 -3.496 -0.527", "H 4.146 -2.430 -0.586", "H 3.223 -2.774 -2.096", "H -0.709 1.615 -1.941", "H -1.226 0.194 -0.815", "H 1.602 -0.289 0.747", "H -0.174 0.624 1.112", "H 0.909 1.712 0.759", "H 0.527 3.106 -0.896", "H 0.941 3.970 0.324"]}, "notes_on_the_results": {"doubts": ["The structures' own method gives a barrier 36 kJ/mol lower, so ωB97M-V's own saddle may lie elsewhere."]}, "run_times": ["search by a learned potential (OrbMol-v2) plus a model of solvation, 3 runs (28 atoms): 354 to 771 s each on 32 vCPUs (AMD EPYC, Intel Xeon).", "convergence of saddles, with the descents to their ends, by B3LYP-D4 in C-PCM water, in PySCF, 3 runs (28 atoms): 1,579 to 1,868 s each on 8 vCPUs (AMD EPYC, Intel Xeon).", "relaxation of the lowest candidates by B3LYP-D4 in C-PCM water, in PySCF, 2 runs (28 atoms): 386 to 406 s each on 8 vCPUs (AMD EPYC).", "vibrations by B3LYP-D4 in C-PCM water, in PySCF, 4 runs (28 atoms): 741 to 920 s each on 32 vCPUs (AMD EPYC, Intel Xeon).", "def2-TZVPD single points in PySCF, in four functionals in SMD water, and in ωB97M-V also in C-PCM and a vacuum, 5 runs (28 atoms): 684 to 961 s each on 8 vCPUs (AMD EPYC).", "search by a learned potential (OrbMol-v2) plus a model of solvation, 4 runs (8 to 9 atoms): 17 to 279 s each on 4 vCPUs (AMD EPYC).", "relaxation of the lowest candidates by B3LYP-D4 in C-PCM water, in PySCF, 6 runs (8 to 20 atoms): 21 to 468 s each on 4 vCPUs (AMD EPYC, Intel Xeon).", "vibrations by B3LYP-D4 in C-PCM water, in PySCF, 4 runs (8 to 9 atoms): 50 to 103 s each on 4 vCPUs (AMD EPYC).", "search by a learned potential (OrbMol-v2) plus a model of solvation, 2 runs (20 atoms): 445 to 1,059 s each on 16 vCPUs (AMD EPYC).", "vibrations by B3LYP-D4 in C-PCM water, in PySCF, 2 runs (20 atoms): 291 to 301 s each on 16 vCPUs (AMD EPYC).", "def2-TZVPD single points in PySCF, in four functionals in SMD water, and in ωB97M-V also in C-PCM and a vacuum, 6 runs (8 to 20 atoms): 44 to 441 s each on 4 vCPUs (AMD EPYC)."]}